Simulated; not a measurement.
{"formula": "Mn3Pd4Sn", "space_group": "I4/mmm", "property": "magnetocrystalline anisotropy and orbital moments", "method": {"name": "r²SCAN with spin–orbit coupling, in the projected form, by second variation, summed by tetrahedra", "program": "dft", "known_error": "On 20 ferromagnetic metals in our tests, given their measured structures and orders, it had the measured easy direction for 16 and the anisotropy constant within a factor of two for 10, but another order can reverse its sign. r²SCAN has no unique form for spins that can tilt. On 60 random magnets with small cells, in the DFT code but with smearing, older PAW data and coarser k-meshes, the spin–orbit part in its multicollinear form, which we trust less, differed from the projected form's by a median of 21%, and had the other sign for 6. In the projected form, second variation came within 10% of self-consistent runs for 56 of the 58 of those that had both."}, "notes": ["These values belong to the calculated collinear order, which may well not be the real one, and another order would have others.", "The anisotropy is for 0 K, and includes the dipolar energy. We haven't tested the orbital moments against measurements.", "The remaining notes are on the crystal's structure and ground state.", "r²SCAN can give a metal moments that are too large, or that the real one lacks, and can choose the wrong order.", "r²SCAN's large moments on Mn made several metals' volumes over 5% too large in our tests."], "caution": "The crystal's structure or ground state is in some doubt; see the notes after the results.", "values": {"anisotropy_constant_MJ_per_m3": -0.53, "anisotropy_energy_meV_per_magnetic_atom": -0.14, "easy_plane_at_right_angles_to": "c", "direction_is_clear_of_the_k_point_error": true, "field_that_turns_it_out_of_the_plane_T": 3.1, "spin_magnetisation_T": 0.43, "orbital_moments_μB": {"spins along c": {"Mn1": 0.016, "Mn2": 0.013, "Pd": 0.006, "Sn": 0.002}, "spins along a": {"Mn1": 0.008, "Mn2": 0.013, "Pd": 0.006, "Sn": 0.002}}}, "structure": {"cell": {"a": 4.136, "c": 14.559}, "sites": [["Mn", "2a", 0, 0, 0], ["Mn", "4e", 0, 0, 0.2499], ["Pd", "8g", 0, 0.5, 0.1286], ["Sn", "2b", 0, 0, 0.5]], "relaxed_in": "r²SCAN", "starting_structure": "a calculated one from the Alexandria database"}, "ground_state": {"method": "r²SCAN", "program": "dft", "energy_above_hull_meV_per_atom": 33, "magnetic_order": "ferrimagnetic", "kind_of_order_is_decided_in_this_method": false}, "notes_on_the_results": {"notes": ["In the calculated order, spins are opposed in all of the Mn2–Mn2 pairs at 2.92 Å and in half of the Mn1–Mn2 pairs at 3.64 Å. An element's sites are numbered as they come in the structure. The real crystal's pattern can be another.", "Spin–orbit coupling is added to the collinear state by second variation. In r²SCAN the spin moments within atomic spheres are Mn1 4.22; Mn2 4.18 and −4.13; Pd 0.09 and 0.05; Sn −0.03 μB.", "The spins lie in the plane at right angles to c. Along c they cost 0.139 meV per magnetic atom more, so K = −0.53 MJ/m³, to within about 0.02 from the k-points and how they are summed.", "In meV per magnetic atom, the energy along a less that along c is made of −0.179 from spin–orbit coupling in second variation with smearing, −0.002 from removing the smearing and +0.042 from the dipolar fields between the atoms (without a sample's shape). Half the change in each element's spin–orbit energy is Mn −0.022, Pd −0.137, Sn −0.016. That splits what two elements cause together equally between them, and would add up to the first part if second order were exact.", "Orbital moments are means over a site's atoms, projected on orthogonalised (Löwdin) atomic orbitals, in second variation, and positive where parallel to the atom's spin.", "As a magnet it has no easy axis, and so no magnetic hardness.", "The dipolar part is summed over the spin density of the run without spin–orbit coupling. It leaves out each atom's field on itself, taking an atom to be all the points that lie nearest to it.", "In its projected form, r²SCAN sees the spin density only along the direction that is being tested, so a tilt of the spins away from that direction has no exchange field.", "The finest k-mesh has 3,888 points. The directions' energies are summed on it by tetrahedra, which have no smearing but converge more slowly with the k-mesh. The density, the spin and orbital moments and the elements' shares have a Gaussian smearing of 0.1 eV. The PAW data and the cutoff, of 528 eV, are the defaults of the DFT code.", "The remaining notes are on the crystal's structure and ground state.", "The crystal's relaxation moved far from the starting structure.", "The magnetic order is undecided, since the lowest states are too close to rank with confidence.", "In its magnetic order, a distortion shifts atoms by up to 0.03 Å, which is averaged out in the structure that is given."]}, "run_times": {"this_property": ["r²SCAN single point (8 atoms, 486 k-points, spin-polarised): 26 s on 4 vCPUs (Intel Xeon).", "NumPy and SciPy, dipolar sum over the spin density: 4 s on 4 vCPUs (Intel Xeon).", "r²SCAN single point with force-theorem magnetic anisotropy, continued from the converged state (8 atoms, 486 k-points, 3,888-point k-mesh for the non-self-consistent bands, spin-polarised): 4.5 min on 4 vCPUs (Intel Xeon).", "Together these used 20 vCPU-minutes."]}}